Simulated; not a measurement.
{"formula": "LaY3Au4", "space_group": "R-3m", "property": "electric field gradients and quadrupole couplings", "method": {"name": "r²SCAN", "program": "dft", "known_error": "These runs use's own PAW data, which differ from the ground state's."}, "notes": ["The gradients are for atoms at rest. Vzz is the tensor's principal value of largest size. A coupling is the size of eQVzz/h, for the isotope's tabulated quadrupole moment Q (Stone, IAEA, INDC(NDS)-0833, 2021). A site's number counts its element's sites in the structure's order.", "Spin–orbit coupling is left out, which can move the gradients at and beside Au. In our tests it moved some heavy elements' by next to nothing, and Bi's in Bi₂Se₃ by over half."], "caution": "Some of these results are doubtful; see the notes after them.", "values": {"sites": {"La": {"Vzz_1e21_V_per_m2": -1.81, "asymmetry": 0.0, "isotope": "139La", "quadrupole_coupling_size_MHz": 9.01, "highest_NQR_line_MHz": 1.93}, "Y1": {"Vzz_1e21_V_per_m2": -1.21, "asymmetry": 0.0}, "Y2": {"Vzz_1e21_V_per_m2": 3.13, "asymmetry": 0.0}, "Au1": {"Vzz_1e21_V_per_m2": 1.27, "asymmetry": 0.0, "Vzz_axis": "along c (along its bonds to La and Y)", "isotope": "197Au", "quadrupole_coupling_size_MHz": 16.7, "highest_NQR_line_MHz": 8.37}, "Au2": {"Vzz_1e21_V_per_m2": -1.64, "asymmetry": 0.0, "Vzz_axis": "along c (towards a neighbouring Y)", "isotope": "197Au", "quadrupole_coupling_size_MHz": 21.7, "highest_NQR_line_MHz": 10.9}}}, "structure": {"cell": {"a": 5.087, "c": 25.834}, "sites": [["La", "3a", 0, 0, 0], ["Y", "3b", 0, 0, 0.5], ["Y", "6c", 0, 0, 0.2475], ["Au", "6c", 0, 0, 0.1275], ["Au", "6c", 0, 0, 0.3846]], "relaxed_in": "r²SCAN", "starting_structure": "a calculated one from the Alexandria database"}, "ground_state": {"method": "r²SCAN", "program": "dft", "energy_above_hull_meV_per_atom": 59, "magnetic_order": "none"}, "notes_on_the_results": {"notes": ["By Löwdin's projections in the DFT code, Au1's d orbitals hold 9.60 electrons, and dxy + dx²−y² − (dxz + dyz)/2 − dz² is 0.00, with z along the axis of Vzz; Au2's d orbitals hold 9.59 electrons, and dxy + dx²−y² − (dxz + dyz)/2 − dz² is −0.01, with z along the axis of Vzz. These counts move charge from anions to cations, so they compare only between sites with like neighbours, and to about 0.03 electron. A positive imbalance makes Vzz more positive, but uneven p orbitals, which aren't counted, often outweigh it.", "The gradient at Au1 and Au2 is less sure than the known error says. Those of linear gold(I) were 11 to 38% too small, and those of square-planar gold(III) up to 1.9 mm/s off, most of all where the measured one is near zero.", "At La, Y1 and Y2, a coarser mesh of k-points may change the gradient by up to a quarter, or by 0.04 × 10²¹ V/m² where it is small."]}, "run_times": {"this_property": ["r²SCAN single point with electric field gradients (8 atoms, 2,048 k-points): 81 s on 4 vCPUs (Intel Xeon).", "r²SCAN single point with electric field gradients on a coarser k-mesh as a check (8 atoms, 1,323 k-points): 52 s on 4 vCPUs (Intel Xeon).", "r²SCAN single point (8 atoms, 500 k-points): 21 s on 4 vCPUs (AMD EPYC).", "Together these used 10 vCPU-minutes."]}}